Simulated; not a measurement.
{"formula": "Hf6Ru5Rh", "space_group": "Immm", "property": "relaxed structure and formation energy", "method": {"name": "r²SCAN", "program": "our DFT code", "known_error": "On alloys and other crystals with few anions or none in our tests, it missed measured formation enthalpies by 0.05 eV per atom and volumes by 1.5% on average. Its competing phases and elements may have used any of our builds. Put on one zero, their energies agreed within 0.13 meV per atom in nine of ten, but about one magnetic run in fifty ended in another state."}, "notes": ["A learned potential took the relaxation's first steps, and DFT finished it. No distortion of lower symmetry was looked for, except any that an order of spins or orbitals brings, so the crystal may be unstable against one.", "The values with spin–orbit coupling rest on a further run, with no atom moved. All the others leave it out. In our tests on six compounds, our DFT code and VASP differed by 0.01 eV per atom on average in the coupling's effect on the formation energy.", "The hull is built from a list of measured and predicted phases of these elements, in the same method. Most of those were relaxed by a learned potential and then loosely by DFT, which in a few left the potential's cell as it was.", "In our tests the cohesive energies of 22 transition metals missed by 0.4 eV per atom on average, and a compound carries its elements' errors in proportion.", "The states at the Fermi level are averaged over about 0.1 eV.", "A label such as Hf1 counts that element's sites, in the structure's order.", "The formation energy is relative to hcp Hf, hcp Ru and fcc Rh.", "Our list of phases has no other structure of this formula, so none was compared."], "values": {"formation_energy_eV_per_atom": -0.86, "energy_above_hull_meV_per_atom": 17, "cohesive_energy_eV_per_atom": 7.12, "band_gap_eV": 0.0, "states_at_fermi_level_per_eV_per_atom": 0.37, "unenhanced_sommerfeld_coefficient_mJ_per_K2_per_mol_of_atoms": 0.87, "density_g_per_cm3": 13.75, "volume_Å3_per_atom": 16.9, "magnetic_order": "none", "formation_energy_with_spin_orbit_eV_per_atom": -0.871, "band_gap_with_spin_orbit_eV": 0.0, "states_at_fermi_level_with_spin_orbit_per_eV_per_atom": 0.37, "dimensions_of_bonding": 3, "is_polar": false, "nearest_neighbours_Å": {"Hf–Ru": 2.79, "Hf–Rh": 2.81}, "neighbours": {"Hf1": "6 Ru (4 at 2.79 and 2 at 2.80 Å), 2 Rh at 2.81 Å and 6 Hf (1 at 3.22, 4 at 3.23 and 1 at 3.27 Å)", "Hf2": "7 Ru (1 at 2.79 and 6 at 2.80 Å), 1 Rh at 2.81 Å and 6 Hf (2 at 3.22, 3 at 3.23 and 1 at 3.26 Å)", "Ru1": "8 Hf (4 at 2.79 and 4 at 2.80 Å), 4 Ru at 3.23 Å and 2 Rh at 3.25 Å", "Ru2": "8 Hf (2 at 2.79 and 6 at 2.80 Å) and 6 Ru (4 at 3.23 and 2 at 3.25 Å)", "Ru3": "8 Hf (2 at 2.79 and 6 at 2.80 Å), 2 Rh at 3.22 Å and 4 Ru (2 at 3.23 and 2 at 3.25 Å)", "Rh": "8 Hf at 2.81 Å and 6 Ru (4 at 3.22 and 2 at 3.25 Å)"}, "lowest_mixture_of_other_formulas": [{"formula": "HfRu", "space_group": "Pm-3m", "share_of_atoms": 0.833, "formation_energy_eV_per_atom": -0.864, "structure_is_from": "the Materials Project"}, {"formula": "HfRh", "space_group": "Cmcm", "share_of_atoms": 0.167, "formation_energy_eV_per_atom": -0.946, "structure_is_by_analogy": true}], "energy_above_that_mixture_meV_per_atom": 17}, "structure": {"cell": {"a": 4.565, "b": 6.49, "c": 13.689}, "sites": [["Hf", "4g", 0, 0.2477, 0], ["Hf", "8l", 0, 0.2511, 0.3328], ["Ru", "2b", 0, 0.5, 0.5], ["Ru", "4i", 0, 0, 0.1665], ["Ru", "4j", 0.5, 0, 0.3336], ["Rh", "2c", 0.5, 0.5, 0]], "relaxed_in": "r²SCAN", "before_relaxation": {"source": "a calculated one from the Alexandria database", "space_group": "Immm", "cell": {"a": 4.593, "b": 6.497, "c": 13.765}, "sites": [["Hf", "4g", 0, 0.2476, 0], ["Hf", "8l", 0, 0.2512, 0.3327], ["Ru", "2b", 0, 0.5, 0.5], ["Ru", "4i", 0, 0, 0.1664], ["Ru", "4j", 0.5, 0, 0.3336], ["Rh", "2c", 0.5, 0.5, 0]]}}, "notes_on_the_results": {"notes": ["The relaxed crystal is itself among the listed phases, one from Alexandria.", "No lower state came from starting with parallel or opposed spins."]}, "run_times": {"relaxation_and_ground_state": ["The learned potential PET-MAD, first guess at the structure, which DFT may not use (12 atoms): 12 s on 4 vCPUs (Intel Xeon).", "Our DFT code, r²SCAN single point, 8 runs (12 atoms): from 14 s (160 k-points, light settings) to 34 s (160 k-points, spin-polarised, light settings) on 4 vCPUs (AMD EPYC), summing to 3.0 min.", "Our DFT code, r²SCAN single point, 5 runs: from 10 s (12 atoms, 480 k-points) to 1.8 min (24 atoms, 96 k-points, spin-polarised, light settings) on 16 vCPUs, summing to 3.7 min.", "Our DFT code, r²SCAN relaxation (12 atoms, 192 k-points, 5 steps): 11 s on 16 vCPUs (Intel Xeon).", "Our DFT code, r²SCAN single point with band energies (12 atoms, 240 k-points, bands at 194 k-points): 15 s on 16 vCPUs (AMD EPYC).", "Our DFT code, r²SCAN single point with density of states (12 atoms, 135 k-points, 1,080-point k-mesh for the density of states): 11 s on 16 vCPUs (AMD EPYC).", "Our DFT code, r²SCAN+SOC single point with density of states (12 atoms, 135 k-points, 1,080-point k-mesh for the density of states): 47 s on 16 vCPUs (AMD EPYC).", "Together these used 95 vCPU-minutes."]}}